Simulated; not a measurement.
{"formula": "RhIrIn2", "space_group": "Pmmm", "property": "electric field gradients and quadrupole couplings", "method": {"name": "r²SCAN", "program": "dft", "known_error": "These runs use's own PAW data, which differ from the ground state's."}, "notes": ["The gradients are for atoms at rest. Vzz is the tensor's principal value of largest size. A coupling is the size of eQVzz/h, for the isotope's tabulated quadrupole moment Q (Stone, IAEA, INDC(NDS)-0833, 2021).", "Spin–orbit coupling is left out, which can move the gradients at and beside Ir and In. In our tests it moved some heavy elements' by next to nothing, and Bi's in Bi₂Se₃ by over half."], "caution": "Some of these results are doubtful; see the notes after them.", "values": {"sites": {"Rh": {"Vzz_1e21_V_per_m2": 2.5, "asymmetry": 0.21}, "Ir": {"Vzz_1e21_V_per_m2": 9.79, "asymmetry": 0.02, "Vzz_axis": "along b", "isotope": "191Ir", "quadrupole_coupling_size_MHz": 193, "highest_NQR_line_MHz": 96.6}, "In": {"Vzz_1e21_V_per_m2": -2.7, "asymmetry": 0.07, "isotope": "115In", "quadrupole_coupling_size_MHz": 50.4, "highest_NQR_line_MHz": 8.4}}}, "structure": {"cell": {"a": 3.105, "b": 3.441, "c": 6.216}, "sites": [["Rh", "1a", 0, 0, 0], ["Ir", "1c", 0, 0, 0.5], ["In", "2t", 0.5, 0.5, 0.2484]], "relaxed_in": "r²SCAN", "starting_structure": "a calculated one from the Alexandria database"}, "ground_state": {"method": "r²SCAN", "program": "dft", "energy_above_hull_meV_per_atom": 47, "magnetic_order": "none"}, "notes_on_the_results": {"notes": ["By Löwdin's projections in the DFT code, Ir's d orbitals hold 8.26 electrons, and dxy + dx²−y² − (dxz + dyz)/2 − dz² is −0.06, with z along the axis of Vzz. These counts move charge from anions to cations, so they compare only between sites with like neighbours, and to about 0.03 electron. A positive imbalance makes Vzz more positive, but uneven p orbitals, which aren't counted, often outweigh it.", "The gradient at Ir is less sure than the known error says.", "At Rh and In, a coarser mesh of k-points may change the gradient by up to a quarter, or by 0.04 × 10²¹ V/m² where it is small."]}, "run_times": {"this_property": ["r²SCAN single point with electric field gradients (4 atoms, 14,872 k-points): 88 s on 4 vCPUs (Intel Xeon).", "r²SCAN single point with electric field gradients on a coarser k-mesh as a check (4 atoms, 5,814 k-points): 36 s on 4 vCPUs (Intel Xeon).", "r²SCAN single point (4 atoms, 3,168 k-points): 35 s on 4 vCPUs (Intel Xeon).", "Together these used 11 vCPU-minutes."]}}